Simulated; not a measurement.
{"formula": "Cu2ZnGeSe2S2", "space_group": "Pmn2_1", "property": "point defect", "of": {"defect": "F on S's site", "site": ["S", "2a", 0, 0.3431, 0.1126]}, "method": {"name": "HSE06 supercell at one k-point, with the atoms held where r²SCAN left them after a search in PBEsol, and corrected for its size", "program": "VASP 6.6.1, with our DFT code for the band gap and the permittivities, and pydefect 0.10.1 for the correction"}, "notes": ["Charges from +1 to −1 were calculated, in a supercell of 64 atoms whose images lie 12.0 Å apart. There, at one mean-value k-point, away from Γ, VASP relaxed twelve defect structures with PBEsol, and then, with r²SCAN, the best at each charge that the defect held. A relaxation stops, often at its first step in the second functional, once it is predicted to gain under 4 meV more in the first or 8 meV in the second, and that gain is counted. One that runs out of steps may have up to 50 meV left. The size correction (after Kumagai and Oba) uses a static permittivity of 10.4 to 11.2 by axis. Of two sites it is on the one that is lowest at a charge of +1, by 0.11 eV in PBEsol. Its other charges were started only there, and on another site its levels may differ.", "Only the nearest neighbours are listed, so longer bonds may be left out.", "The remaining notes are on the crystal's structure and ground state.", "r²SCAN puts Cu's and Ag's filled d levels too high, so such a compound's gap is typically 0.6 to 1.1 eV too narrow, and can close."], "caution": "The crystal's structure or ground state is in some doubt; see the notes after the results.", "structure": {"cell": {"a": 7.672, "b": 6.646, "c": 6.309}, "sites": [["Cu", "4b", 0.249, 0.1895, 0], ["Zn", "2a", 0, 0.3541, 0.485], ["Ge", "2a", 0, 0.6616, 0.9889], ["Se", "4b", 0.2479, 0.8385, 0.1195], ["S", "2a", 0, 0.3431, 0.1126], ["S", "2a", 0, 0.6768, 0.6288]], "relaxed_in": "r²SCAN", "starting_structure": "a calculated one from the Materials Project"}, "values": {"host_band_gap_eV": 1.45, "stable_charges": [1, -1], "transition_levels": [{"charges": "+1/-1", "above_valence_band_eV": 0.78, "below_conduction_band_eV": 0.67}]}, "ground_state": {"method": "r²SCAN", "program": "our DFT code", "energy_above_hull_meV_per_atom": 7, "magnetic_order": "none"}, "notes_on_the_results": {"notes": ["VASP then ran HSE06 on three of the defect's structures and on the perfect cell, with the atoms held. Those are the states that were stable in r²SCAN or might become so, and the hybrid hasn't tested any other charge. The valence-band top is the perfect cell's highest level, moved by r²SCAN's step from its k-point to the true top, and the gap of 1.5 eV is HSE06's by our DFT code.", "As the Fermi level rises through the gap, the defect's charge goes from +1 to −1. (+1/−1) lies 0.78 eV above the valence-band top and 0.67 eV below the conduction-band bottom. It takes more than one electron at once (negative U), and there the charge 0 lies 0.25 eV higher.", "Counting from the valence-band top, the study from r²SCAN's energies, in the same gap, has (+1/−1) at 0.73 eV.", "At a charge of +1, it has 1 Ge at 1.89 Å and 1 Zn at 2.15 Å, where S had 1 Ge at 2.26 Å, 2 Cu at 2.28 Å and 1 Zn at 2.35 Å (of which 2 Cu are now 3.35 Å away), and lies 0.7 Å off the site. At a charge of −1, it has 1 Zn at 1.97 Å and 2 Cu at 2.26 Å, where S had 1 Ge at 2.26 Å, 2 Cu at 2.28 Å and 1 Zn at 2.35 Å (of which 1 Ge is now 2.81 Å away), and lies 0.9 Å off the site.", "The remaining notes are on the crystal's structure and ground state.", "Learned potentials relaxed some other structures of this formula and put them higher, and DFT didn't calculate them, so one may still be lower."], "on_the_method": {"known_error": "Twenty donors' levels were 0.13 eV from measured ones on average, but the eight deeper than 0.1 eV were 0.3 off and the worst 1.2."}}, "run_times": {"this_property": ["Our DFT code, r²SCAN single point (16 atoms, 36 k-points): 24 s on 4 vCPUs (Intel Xeon Platinum 8488C).", "Our DFT code, HSE06 single point (16 atoms, 54 k-points): 2.1 min on 16 vCPUs (Intel Xeon).", "Our DFT code, r²SCAN single point with band energies (16 atoms, 64 k-points, bands at 4 k-points): 47 s on 4 vCPUs (Intel Xeon Platinum 8259CL).", "Our DFT code, r²SCAN DFPT Γ-point phonons, permittivity and Born charges with their ground state (16 atoms, 120 k-points, further k-points of its own for the field's response): 3.0 min on 16 vCPUs (AMD EPYC).", "pydefect, finite-size charge corrections, 16 runs: 2 to 3 s each on 4 vCPUs (AMD EPYC), summing to 37 s.", "Its runs, timed or not, include those on the perfect crystal, and the semilocal search for the defect's structures."]}}